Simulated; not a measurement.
{"formula": "Na5AlO4", "space_group": "Pbca", "property": "band gap", "method": {"name": "HSE06, without phonons or spin–orbit coupling, but for the values that name the coupling", "program": "dft", "known_error": "In our tests on crystals other than halides to which it gave 4 to 6 eV, HSE06 missed 14 measured band gaps by 0.4 eV on average, nearly always too narrow, and 28 edges of absorption by as much, either way."}, "caution": "The crystal's structure or ground state is in some doubt; see the notes after the results.", "structure": {"cell": {"a": 5.873, "b": 17.803, "c": 10.083}, "sites": [["Na", "8c", 0.0807, 0.1381, 0.199], ["Na", "8c", 0.0865, 0.5016, 0.1618], ["Na", "8c", 0.0868, 0.0645, 0.9399], ["Na", "8c", 0.1069, 0.7501, 0.0839], ["Na", "8c", 0.1091, 0.6727, 0.8277], ["Al", "8c", 0.1766, 0.1242, 0.4608], ["O", "8c", 0.1239, 0.6197, 0.0474], ["O", "8c", 0.198, 0.5484, 0.3735], ["O", "8c", 0.238, 0.6262, 0.6307], ["O", "8c", 0.2355, 0.7086, 0.3779]], "relaxed_in": "r²SCAN", "starting_structure": "a measured one from the Crystallography Open Database"}, "values": {"band_gap_eV": 4.17, "gap_type": "direct", "valence_top_at": "Γ", "conduction_bottom_at": "Γ", "least_direct_gap_eV": 4.17, "band_gap_with_spin_orbit_eV": 4.17}, "ground_state": {"method": "r²SCAN", "program": "dft", "energy_above_hull_meV_per_atom": 0, "band_gap_eV": 3.24, "magnetic_order": "none"}, "notes_on_the_results": {"notes": ["Spin–orbit coupling doesn't change the gap in r²SCAN on this structure, and so is taken not to change HSE06's.", "The remaining notes are on the crystal's structure and ground state.", "Learned potentials relaxed some other structures of this formula and put them higher, and DFT didn't calculate them, so one may still be lower."]}, "run_times": {"this_property": ["HSE06 single point with band energies (80 atoms, 6 k-points, bands at 6 k-points): 63 s on 32 vCPUs (Intel Xeon).", "r²SCAN+SOC single point with band energies (80 atoms, 12 k-points, with a search for the band edges over many further k-points): 2.1 min on 16 vCPUs (Intel Xeon).", "Together these used 67 vCPU-minutes.", "Of these, the runs added for a study of the band edges with spin–orbit coupling (methods run: r²SCAN+SOC) used 33 vCPU-minutes.", "A calculation may also rest on runs that weren't added for it."]}}